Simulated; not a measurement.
{"material": "amorphous Zr₈₀Mg₁₂Sr₈ oxynitride with 17% N", "nominal_atomic_percent": {"Mg": 4.51, "N": 10.61, "O": 51.79, "Sr": 3.01, "Zr": 30.09}, "how_its_cells_were_made": "The learned potential PET-MAD-S 1.6 cooled 6 melts of about 98 atoms (starting temperature 3700 to 4300 K) at 88 to 730 K/ps, with its pressure corrected to DFT's, to 45% of their starting temperature, and then to 300 K in a few ps. VASP, in r²SCAN+rVV10 without spin, then relaxed each glass's atoms and volume at 0 K. Springs kept the hot anions from pairing. So fast a quench leaves more disorder than a real glass has, and the composition may really crystallise or unmix.", "cell": "Number 2 of 6. One cell's values scatter about the glass's.", "atoms_in_the_cell": {"Mg": 5, "N": 10, "O": 51, "Sr": 3, "Zr": 29}, "structure": {"method": "A learned potential's quench, last relaxed in r²SCAN+rVV10 by our DFT code.", "cubic_cell_side_angstrom": 10.791, "positions_angstrom": {"Mg": [[2.8, 6.15, 4.86], [8.0, 9.76, 3.86], [2.42, 2.31, 2.39], [7.02, 5.67, 0.04], [5.76, 7.5, 2.86]], "N": [[7.08, 9.92, 8.53], [10.44, 7.17, 5.53], [2.53, 4.13, 1.13], [1.02, 7.51, 8.45], [6.2, 7.05, 7.01], [6.89, 9.15, 5.54], [2.05, 9.62, 1.23], [1.48, 4.94, 6.35], [1.42, 10.54, 6.83], [8.6, 4.82, 9.89]], "O": [[4.85, 6.72, 4.56], [4.33, 6.98, 1.64], [10.04, 6.61, 2.13], [0.57, 5.0, 9.01], [9.8, 9.43, 2.32], [6.9, 9.12, 2.35], [3.84, 2.05, 6.83], [0.02, 10.2, 10.23], [2.75, 7.54, 6.28], [9.49, 0.22, 7.87], [2.6, 9.83, 9.36], [7.23, 6.52, 1.84], [2.35, 4.36, 3.8], [3.29, 1.84, 4.19], [7.68, 5.54, 4.93], [10.17, 2.54, 9.38], [2.94, 4.45, 9.34], [4.54, 1.0, 9.38], [5.41, 4.63, 0.13], [5.07, 9.96, 0.32], [7.22, 7.53, 10.17], [1.37, 9.23, 4.29], [9.03, 5.55, 7.29], [1.88, 1.87, 8.68], [4.0, 1.22, 1.77], [7.96, 3.88, 2.05], [6.66, 1.52, 6.63], [4.41, 9.13, 3.38], [5.24, 3.54, 4.73], [4.56, 9.27, 7.65], [6.62, 1.27, 1.14], [7.46, 2.25, 9.56], [3.94, 4.92, 6.69], [1.61, 1.55, 0.56], [9.13, 0.01, 5.07], [1.84, 6.85, 0.71], [9.51, 1.49, 1.53], [1.67, 6.87, 3.36], [9.15, 8.12, 7.72], [10.26, 4.53, 3.83], [10.68, 3.96, 0.92], [9.89, 7.86, 10.44], [8.11, 9.99, 0.17], [9.69, 3.04, 6.66], [6.65, 4.17, 7.39], [1.12, 2.11, 5.7], [8.54, 7.75, 3.9], [4.05, 6.87, 9.27], [0.93, 1.04, 3.14], [3.94, 10.55, 5.62], [6.4, 0.81, 3.83]], "Sr": [[9.59, 2.07, 3.95], [5.53, 3.24, 2.16], [4.92, 3.28, 8.71]], "Zr": [[5.77, 8.01, 8.75], [5.55, 10.68, 2.21], [8.88, 3.0, 0.36], [5.2, 1.57, 5.25], [8.37, 3.61, 8.18], [1.1, 5.15, 2.17], [1.95, 0.35, 4.82], [0.25, 1.52, 7.57], [3.33, 0.15, 7.72], [8.36, 8.23, 1.19], [7.8, 10.73, 6.64], [3.68, 5.65, 0.19], [10.4, 4.97, 5.85], [3.2, 0.27, 0.1], [8.54, 5.53, 3.07], [6.48, 0.42, 10.06], [2.37, 5.9, 7.99], [4.92, 8.58, 5.71], [5.79, 5.24, 5.91], [1.29, 3.35, 10.16], [10.63, 7.98, 3.64], [9.84, 6.31, 9.03], [0.99, 8.45, 6.62], [2.89, 8.2, 2.37], [2.75, 3.42, 5.58], [0.16, 0.17, 1.37], [9.05, 9.52, 9.22], [8.16, 7.42, 6.01], [1.28, 8.52, 10.26]]}}, "density": {"method": "The volume that VASP's r²SCAN+rVV10 gave after the learned potential's quench.", "known_error": "It was 4% from the measured density (root mean square) in 45 oxide glasses and dense films.", "g_per_cm3": 5.27}, "thermal_conductivity": {"method": "Calculated by the harmonic theory of Allen and Feldman, in r²SCAN+rVV10 without spin, by our plane-wave PAW DFT code. That relaxed the cell's atoms again at its volume, to 0.003 eV/Å, and found its force constants by perturbation theory, at 500 eV and Γ. They were interpolated to 4×4×4 wavevectors, with the long-ranged forces of the Born charges. A mode's diffusivity sums its couplings to the others by the heat flux, and we gave that sum's delta function a Gaussian's standard deviation of 1.2 meV, which is four spacings of the lower half of the modes. The modes have Bose–Einstein statistics, and the structure is frozen at every temperature. Anharmonicity, the long free paths of sound waves, any electrons' heat and a film's interfaces are left out.", "known_error": "It usually reads low, and it failed its check on films. For about 55 bulk oxide glasses at room temperature, it gave a median 0.8 of the measured value, and 0.65 to 1.1 for eight in ten. About a quarter of those were measured as diffusivities, which we multiplied by our own heat capacities. For 19 oxide and nitride films the median was 0.8 too, but that range was 0.5 to 1.6, and it predicted the changes between one laboratory's films no better than assuming none. In–Zn and In–Ga–Zn oxides read 0.45 to 0.75, and no oxide of Hf or Zr could be checked. Other temperatures are nearly unchecked, and the cold values can be much lower still, as Si₃N₄'s was at 100 K.", "at_300_k_w_per_m_k": 0.978, "along_x_y_and_z_at_300_k_w_per_m_k": [0.938, 0.981, 1.01], "by_temperature_w_per_m_k": {"100 K": 0.48, "150 K": 0.679, "200 K": 0.818, "250 K": 0.913, "300 K": 0.978, "400 K": 1.06, "500 K": 1.1, "600 K": 1.12}}, "dielectric_response": {"method": "Perturbation theory in r²SCAN+rVV10 by our DFT code, on a shifted 2×2×2 mesh, with the ions' part from the harmonic modes at Γ. One soft mode can dominate that part in a cell.", "known_error": "These weren't themselves checked against measurements. In 356 oxide cells both constants were a median 2% above those of a method in VASP, whose static constant erred by about 25% against measured oxides. That one was 1.6 to 1.8 times too high for five of nine films with much La or Zr, and only 0.4 to 0.6 of the four highest measured constants, those of Nb₂O₅, SrTa₂O₆, LaLuO₃ and a bismuth borate.", "electronic_dielectric_constant": 4.91, "static_dielectric_constant": 23.5, "mean_born_charges_e": {"Mg": 2.14, "N": -3.21, "O": -2.59, "Sr": 2.73, "Zr": 5.01}}, "notes_on_the_results": {"remarks": ["1 of the 6 melts showed Bragg peaks at first, and ended amorphous only when cooled again, faster."]}, "run_times": ["r²SCAN+rVV10 relaxation, perturbation theory with a field and Allen–Feldman sums in our DFT code (98 atoms): 553 s on 16 vCPUs (AMD EPYC)."]}